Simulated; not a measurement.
{"formula": "Li2CaUTe4", "space_group": "P2/m", "property": "band gap", "method": {"name": "HSE06, without phonons or spin–orbit coupling", "program": "dft", "known_error": "We have no test on such magnets, and in our tests on four magnetic dioxides of actinides HSE06 missed the measured gap by 0.3 eV on average."}, "notes": ["Whether the gap is direct is judged in the zone of the magnetic cell, which is twice as large as the crystal's primitive cell and folds its bands.", "HSE06 with spin–orbit coupling isn't set up here for magnets.", "Spin–orbit coupling, which is left out, splits a partly filled f shell, and may change this gap markedly.", "The remaining notes are on the crystal's structure and ground state.", "A partly filled 5f shell has several states in r²SCAN, and a calculation can end in one that is up to 0.1 eV per atom above the lowest, with another gap and another ranking of the magnetic orders. In our tests, r²SCAN's volumes for metals with moments on uranium ran from 4% too small to 7% too large.", "DFT can miss strong correlation in the 5f bands of uranium, so the real states at the Fermi level may be quite different.", "r²SCAN+rVV10 can give a metal moments that are too large, or that the real one lacks, and can choose the wrong order."], "caution": "The crystal's structure or ground state is in some doubt; see the notes after the results.", "structure": {"cell": {"a": 7.425, "b": 4.402, "c": 7.559, "beta": 109.7}, "sites": [["Li", "1a", 0, 0, 0], ["Li", "1f", 0, 0.5, 0.5], ["Ca", "1e", 0.5, 0.5, 0], ["U", "1g", 0.5, 0, 0.5], ["Te", "2m", 0.244, 0, 0.7383], ["Te", "2n", 0.2426, 0.5, 0.2544]], "relaxed_in": "r²SCAN+rVV10", "starting_structure": "a calculated one from the Alexandria database"}, "values": {"band_gap_eV": 1.52, "gap_type": "indirect", "least_direct_gap_eV": 1.82, "band_gap_with_spin_orbit_eV": null}, "ground_state": {"method": "r²SCAN+rVV10", "program": "dft", "energy_above_hull_meV_per_atom": 44, "band_gap_eV": 0.0, "band_gap_with_spin_orbit_eV": 0.0, "magnetic_order": "antiferromagnetic", "kind_of_order_is_decided_in_this_method": false}, "notes_on_the_results": {"notes": ["The structure was relaxed as a metal's, since r²SCAN+rVV10 leaves it no gap.", "The remaining notes are on the crystal's structure and ground state.", "The ground state's moments on uranium are the spins alone, without the orbital moments that spin–orbit coupling brings. The real moments on uranium, and their order, may be quite different, and in many such metals they vanish.", "The magnetic order is undecided, since the lowest states are too close to rank with confidence."]}, "run_times": {"this_property": ["HSE06 single point with band energies, 2 runs (16 atoms, 36 k-points, bands at 7 k-points, spin-polarised): 16 to 54 min each on 32 vCPUs.", "PBEsol+U single point, 2 runs (16 atoms, 6 k-points, spin-polarised): 27 s to 3.8 min each on 4 vCPUs (Intel Xeon).", "PBEsol+U search for the lowest filling of the orbitals (16 atoms, 6 k-points, spin-polarised, light settings): 7.2 min on 4 vCPUs (Intel Xeon).", "Together these used 38 vCPU-hours."]}}